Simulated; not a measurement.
{"fragment": "HF", "formula": "HF", "covered_by": "N*, 6 in the cell, or 6.0 a nm²", "face": "Rh(111)", "about": "Part of a network of reactions for the thermal atomic layer deposition of Rh on itself. The slab was cut from the crystal at rev-vdW-DF2's lattice (a = 3.811 Å), and is 6.6 Å thick, with its lowest 50% of atoms held. In rev-vdW-DF2's tests of this slab with Cl, CO and an adatom, a finer k-mesh than the energies' moved an energy of adsorption by up to 0.01 eV (0.6%), a wider cell (where the site was the same) by 0.04 eV (2.1%), and more held layers by 0.06 eV (3.0%), where the percentages are of those energies' mean size. The clean slab has no moment in rev-vdW-DF2, but r²SCAN+rVV10 has a magnetic state that is 3 meV an atom lower, which isn't used.", "method": "Plane-wave PAW DFT in our DFT code. rev-vdW-DF2 made the structures and vibrations, from starts that learned potentials proposed, and r²SCAN+rVV10, optB88-vdW and RPBE are single points on those structures. optB88-vdW is close kin to rev-vdW-DF2, so their agreement shows little. RPBE has no dispersion, so it binds large fragments too weakly, to the slab and to each other. A star marks what is adsorbed. Energies are electronic, with no zero-point energy unless they say so. PET-MAD ran with D3 dispersion. The slab is Rh64, with its lowest 32 atoms held, in a cell of 1.01 nm² by 22.5 Å, with a dipole correction. Its k-mesh is 2×2 shifted for structures and 3×3 shifted for energies, which are extrapolated from a Gaussian smearing of 0.2 eV. Each energy had a search for lower electronic states. rev-vdW-DF2's also tested for a magnet, and the other methods have spin only where it found one. In a bond or a structure the slab's atoms are marked (s) and the layer's (l), and z is from the slab's highest atom under the layer alone. Atoms count as bonded within 1.22 times the sum of their covalent radii plus 0.1 Å, and hollows of different stacking aren't told apart. Wavenumbers are with the slab held still, so by the reduced mass the stretch of a bond to one of its atoms is too low, by up to about half where that atom is much the lighter. The layer is held still too, so the stretch of a heavy atom's bond to one of its light atoms can be several times too low. The layer's copies are spectators, and whatever the equation names is added to them. Every structure has that same count, which stay whole on the slab but are arranged anew, and its energy is taken against the layer alone, as its own search arranged it, which needn't be the lowest way. What is added can squeeze the spectators into the rest of a small cell, which can cost more than on a wide face at this coverage. Only a metal atom that is added, bare or in a complex, may bond to spectators, and not if one of its ligands is their like. Any other bond to one counts as another species, and so as another step. Whether such a layer would form, or last at a process's temperature, isn't tested here.", "the_layer_alone_in_rev-vdW-DF2": {"copies_by_their_bonds": {"N to 3 Rh": 6}}, "known_errors": ["Against 9 binding energies of H, O and small molecules on Ru, Rh and Ir, derived from measurements, the mean absolute error was 0.33 eV (29% of the mean size) in rev-vdW-DF2, 0.49 (43%) in r²SCAN+rVV10, 0.33 (29%) in optB88-vdW and 0.29 (25%) in RPBE. In rev-vdW-DF2, all of them were too strong. RPBE's error is mostly that of NH₃ and two alkanes, which it binds too weakly or not at all. In rev-vdW-DF2, 7 differences between them of over 0.2 eV (0.61 on average) were 25% off, and 100% had the right sign. So rev-vdW-DF2 missed our pass mark (0.2 eV and 25%, with differences under 50% off and 85% right in sign). Trends between faces are barely tested. No measured case had a halogen, a precursor or a large ligand, or was on Mo or a compound.", "That check is of clean faces. Among spectators only two values were checked, water's binding among O on Ru and CO's barrier to burning among O on Rh (with 0.44 of a layer, against the measured 0.5), and the mean absolute error was 0.18 eV (20% of the mean size) in rev-vdW-DF2, 0.33 (37%) in r²SCAN+rVV10, 0.18 (21%) in optB88-vdW and 0.27 (30%) in RPBE. These are too few for a pass.", "A lower arrangement may exist. A fragment that is no step's reactant has seldom had such a start.", "Of 161 random states and tops on covered faces, a search twice as long from another seed found one lower by over 0.1 eV for 29 (18%), by 1.12 eV at most, and only a higher one for 25. It found one for 1 of the 2 that had none.", "In 14 random cases with no spin in the narrower cells, VASP's r²SCAN+rVV10 gave the saddles' heights over their two ends within 0.008 eV of this program's on average (1.0% of their mean size), and 0.04 eV at worst."], "search": "The learned potential PET-MAD relaxed 56 starts, and then 32 changes to the lowest. Another learned potential relaxed the lowest again. DFT relaxed 5 of the proposed structures.", "reaction": "HF(g) → HF*", "its_energy_eV": {"covered": {"rev-vdW-DF2": -0.22, "r²SCAN+rVV10": -0.33, "optB88-vdW": -0.25, "RPBE": 0.02, "range": "0.35 eV, 171% of their mean size (0.11 eV without RPBE)", "signs": "too near zero to tell"}, "clean": {"rev-vdW-DF2": -0.19, "r²SCAN+rVV10": -0.25, "optB88-vdW": -0.21, "RPBE": -0.05}}, "rise_from_the_clean_face_eV": {"rev-vdW-DF2": -0.03, "r²SCAN+rVV10": -0.08, "optB88-vdW": -0.04, "RPBE": 0.07, "range": "0.15 eV, of values near zero (0.05 eV without RPBE)", "signs": "differ, but only by RPBE's"}, "in_rev-vdW-DF2": {"bonded": "no bond to the slab", "bonded_on_the_clean_face": "no bond to the slab", "bonds_to_the_slab_Å": "none, and the nearest contact is 2.65 Å", "own_bonds_Å": {"F1–H2": 0.94}, "bader_charge_e": -0.01, "bader_charges_e": {"F1": -0.71, "H2": 0.7}, "work_function_eV": {"the_layer_alone": 6.07, "with_it": 5.9}, "wavenumbers_cm-1": "46 52 97 116 319 3782", "to_the_nearest_spectators_Å": ["H2–N(l) 3.13", "F1–N(l) 4.14", "F1–N(l) 4.15"], "structure_Å": "F1 0.00 0.00 2.38; H2 -0.60 -0.72 2.44; N(l) -2.48 -2.78 1.01; N(l) 1.44 -3.59 0.90; N(l) -3.73 1.04 0.90"}, "run_times": ["a search for a fragment's layers with the learned potential PET-MAD (84 atoms): 974 s on 16 vCPUs (AMD EPYC).", "anneals by molecular dynamics, and relaxations with a learned potential, and not DFT (70 atoms): 98 s on one shared H100.", "relaxations with a learned potential, and not DFT, 2 runs (70 to 72 atoms): 1 s each on one shared H100.", "rev-vdW-DF2 relaxation of a slab in our DFT code, 10 runs (70 to 72 atoms): 39 to 268 s each on 16 vCPUs (AMD EPYC, Intel Xeon).", "rev-vdW-DF2 single point on a slab in our DFT code, with a search for lower electronic states, 5 runs (70 to 72 atoms): 51 to 397 s each on 16 vCPUs (AMD EPYC, Intel Xeon).", "a search for a fragment's poses with the learned potential PET-MAD (66 atoms): 95 s on 16 vCPUs (AMD EPYC).", "a search for a fragment's poses among spectators with the learned potential PET-MAD (72 atoms): 166 s on 16 vCPUs (Intel Xeon).", "r²SCAN+rVV10 single point on a slab in our DFT code, with a search for lower electronic states, 3 runs (70 to 72 atoms): 175 to 381 s each on 16 vCPUs (Intel Xeon).", "optB88-vdW single point on a slab in our DFT code, with a search for lower electronic states, 3 runs (70 to 72 atoms): 51 to 167 s each on 16 vCPUs (AMD EPYC, Intel Xeon).", "RPBE single point on a slab in our DFT code, with a search for lower electronic states, 3 runs (70 to 72 atoms): 36 to 40 s each on 16 vCPUs (AMD EPYC).", "rev-vdW-DF2 force constants of an adsorbate by finite differences in our DFT code (72 atoms): 308 s on 16 vCPUs (Intel Xeon)."]}